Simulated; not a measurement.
{"series": "Responses to fields and strains: AlN with 16 Sc on cation sites, in a cell of 48 formula units, as a film", "what_changes": "the strain", "about": "These values are gathered from the members' own records, and the series may have further members that aren't given here. A pair of members is compared in the methods that have both. The methods disagree on it if two put it in opposite orders, each by more than any stated margin, and it's otherwise too close to tell if one is within that margin. Signs are counted likewise. A percentage is null where the mean size is within the margin. Agreement between methods doesn't show that they're right.", "quantities": [{"quantity": "the wurtzite phase's static permittivity along c", "methods_and_checks": ["DFT, for one domain at 0 K, from structures that the learned potential PET-MAD proposed. Each functional has its own relaxations. Against measurements, the static permittivity of stress-free cells in r²SCAN+rVV10 had errors of −35 to +15% (9 values) in AlN and its alloys."], "members": [{"member": "-3%", "r²SCAN+rVV10": 11.16, "r²SCAN": 11.19, "PBEsol": 11.88, "LDA": 11.69}, {"member": "-2%", "r²SCAN+rVV10": 11.62, "r²SCAN": 11.63, "PBEsol": 12.4, "LDA": 12.21}, {"member": "-1%", "r²SCAN+rVV10": 12.2, "r²SCAN": 12.2, "PBEsol": 13.06, "LDA": 12.89}, {"member": "0%", "r²SCAN+rVV10": 12.93, "r²SCAN": 12.89, "PBEsol": 13.91, "LDA": 13.77}, {"member": "1%", "r²SCAN+rVV10": 13.83, "r²SCAN": 13.76, "PBEsol": 15.02, "LDA": 14.93}, {"member": "2%", "r²SCAN+rVV10": 14.95, "r²SCAN": 14.81, "PBEsol": 16.49, "LDA": 16.45}, {"member": "3%", "r²SCAN+rVV10": 16.32, "r²SCAN": 16.09, "PBEsol": 18.51, "LDA": 18.62}], "agreement": {"margin": 0.05, "all methods": {"on_each_member's_sign": {"agree": 7, "disagree": 0}, "on_each_pair's_order": {"agree": 21, "disagree": 0}}, "r²SCAN against r²SCAN+rVV10": {"on_each_member's_sign": {"agree": 7, "disagree": 0}, "on_each_pair's_order": {"agree": 21, "disagree": 0}, "mean_difference": -0.0629, "mean_absolute_difference_as_percent_of_the_mean_size": 0.6, "mean_absolute_difference_in_changes_between_members_as_percent_of_their_mean_size": 4.8}, "PBEsol against r²SCAN+rVV10": {"on_each_member's_sign": {"agree": 7, "disagree": 0}, "on_each_pair's_order": {"agree": 21, "disagree": 0}, "mean_difference": 1.18, "mean_absolute_difference_as_percent_of_the_mean_size": 8.9, "mean_absolute_difference_in_changes_between_members_as_percent_of_their_mean_size": 26.3}, "LDA against r²SCAN+rVV10": {"on_each_member's_sign": {"agree": 7, "disagree": 0}, "on_each_pair's_order": {"agree": 21, "disagree": 0}, "mean_difference": 1.08, "mean_absolute_difference_as_percent_of_the_mean_size": 8.1, "mean_absolute_difference_in_changes_between_members_as_percent_of_their_mean_size": 31.7}}}, {"quantity": "the wurtzite phase's e33, in C/m²", "methods_and_checks": ["DFT, for one domain at 0 K, from structures that the learned potential PET-MAD proposed. Each functional has its own relaxations. Against measurements, the constants e of stress-free cells in r²SCAN+rVV10 had errors of −13 to +24% (14 values) in AlN and its alloys."], "members": [{"member": "-3%", "r²SCAN+rVV10": 1.49, "r²SCAN": 1.41, "PBEsol": 1.56, "LDA": 1.68}, {"member": "-2%", "r²SCAN+rVV10": 1.81, "r²SCAN": 1.73, "PBEsol": 1.9, "LDA": 2.04}, {"member": "-1%", "r²SCAN+rVV10": 2.16, "r²SCAN": 2.06, "PBEsol": 2.28, "LDA": 2.43}, {"member": "0%", "r²SCAN+rVV10": 2.52, "r²SCAN": 2.42, "PBEsol": 2.69, "LDA": 2.86}, {"member": "1%", "r²SCAN+rVV10": 2.9, "r²SCAN": 2.79, "PBEsol": 3.13, "LDA": 3.32}, {"member": "2%", "r²SCAN+rVV10": 3.29, "r²SCAN": 3.17, "PBEsol": 3.61, "LDA": 3.81}, {"member": "3%", "r²SCAN+rVV10": 3.72, "r²SCAN": 3.57, "PBEsol": 4.19, "LDA": 4.47}], "agreement": {"margin": 0.015, "all methods": {"on_each_member's_sign": {"agree": 7, "disagree": 0}, "on_each_pair's_order": {"agree": 21, "disagree": 0}}, "r²SCAN against r²SCAN+rVV10": {"on_each_member's_sign": {"agree": 7, "disagree": 0}, "on_each_pair's_order": {"agree": 21, "disagree": 0}, "mean_difference": -0.106, "mean_absolute_difference_as_percent_of_the_mean_size": 4.1, "mean_absolute_difference_in_changes_between_members_as_percent_of_their_mean_size": 2.9}, "PBEsol against r²SCAN+rVV10": {"on_each_member's_sign": {"agree": 7, "disagree": 0}, "on_each_pair's_order": {"agree": 21, "disagree": 0}, "mean_difference": 0.21, "mean_absolute_difference_as_percent_of_the_mean_size": 8.2, "mean_absolute_difference_in_changes_between_members_as_percent_of_their_mean_size": 17.0}, "LDA against r²SCAN+rVV10": {"on_each_member's_sign": {"agree": 7, "disagree": 0}, "on_each_pair's_order": {"agree": 21, "disagree": 0}, "mean_difference": 0.389, "mean_absolute_difference_as_percent_of_the_mean_size": 15.2, "mean_absolute_difference_in_changes_between_members_as_percent_of_their_mean_size": 23.2}}}, {"quantity": "the wurtzite phase's d33 with its plane clamped, in pm/V", "methods_and_checks": ["DFT, for one domain at 0 K, from structures that the learned potential PET-MAD proposed. Each functional has its own relaxations. Against measurements, the constants d of stress-free cells in r²SCAN+rVV10 had errors of −22 to +28% (9 values) in AlN and its alloys."], "members": [{"member": "-3%", "r²SCAN+rVV10": 5.08, "r²SCAN": 4.77, "PBEsol": 5.77, "LDA": 6.07}, {"member": "-2%", "r²SCAN+rVV10": 6.85, "r²SCAN": 6.45, "PBEsol": 7.88, "LDA": 8.3}, {"member": "-1%", "r²SCAN+rVV10": 9.13, "r²SCAN": 8.6, "PBEsol": 10.71, "LDA": 11.32}, {"member": "0%", "r²SCAN+rVV10": 12.06, "r²SCAN": 11.35, "PBEsol": 14.55, "LDA": 15.35}, {"member": "1%", "r²SCAN+rVV10": 15.72, "r²SCAN": 14.8, "PBEsol": 19.6, "LDA": 20.62}, {"member": "2%", "r²SCAN+rVV10": 20.3, "r²SCAN": 19.09, "PBEsol": 26.54, "LDA": 27.8}, {"member": "3%", "r²SCAN+rVV10": 26.72, "r²SCAN": 24.74, "PBEsol": 38.61, "LDA": 42.5}], "agreement": {"margin": 0.05, "all methods": {"on_each_member's_sign": {"agree": 7, "disagree": 0}, "on_each_pair's_order": {"agree": 21, "disagree": 0}}, "r²SCAN against r²SCAN+rVV10": {"on_each_member's_sign": {"agree": 7, "disagree": 0}, "on_each_pair's_order": {"agree": 21, "disagree": 0}, "mean_difference": -0.866, "mean_absolute_difference_as_percent_of_the_mean_size": 6.3, "mean_absolute_difference_in_changes_between_members_as_percent_of_their_mean_size": 7.1}, "PBEsol against r²SCAN+rVV10": {"on_each_member's_sign": {"agree": 7, "disagree": 0}, "on_each_pair's_order": {"agree": 21, "disagree": 0}, "mean_difference": 3.97, "mean_absolute_difference_as_percent_of_the_mean_size": 29.0, "mean_absolute_difference_in_changes_between_members_as_percent_of_their_mean_size": 47.1}, "LDA against r²SCAN+rVV10": {"on_each_member's_sign": {"agree": 7, "disagree": 0}, "on_each_pair's_order": {"agree": 21, "disagree": 0}, "mean_difference": 5.16, "mean_absolute_difference_as_percent_of_the_mean_size": 37.7, "mean_absolute_difference_in_changes_between_members_as_percent_of_their_mean_size": 60.1}}}, {"quantity": "the wurtzite phase's thickness coupling kt², in %", "methods_and_checks": ["DFT, for one domain at 0 K, from structures that the learned potential PET-MAD proposed. Each functional has its own relaxations. Against measurements, the coupling of stress-free cells in r²SCAN+rVV10 had errors of −4 to +94% (7 values) in AlN and its alloys."], "members": [{"member": "-3%", "r²SCAN+rVV10": 7.1, "r²SCAN": 6.4, "PBEsol": 7.9, "LDA": 9.0}, {"member": "-2%", "r²SCAN+rVV10": 10.8, "r²SCAN": 9.7, "PBEsol": 12.0, "LDA": 13.5}, {"member": "-1%", "r²SCAN+rVV10": 15.4, "r²SCAN": 14.1, "PBEsol": 17.4, "LDA": 19.5}, {"member": "0%", "r²SCAN+rVV10": 21.0, "r²SCAN": 19.4, "PBEsol": 24.1, "LDA": 26.5}, {"member": "1%", "r²SCAN+rVV10": 27.1, "r²SCAN": 25.3, "PBEsol": 31.5, "LDA": 34.1}, {"member": "2%", "r²SCAN+rVV10": 33.6, "r²SCAN": 31.6, "PBEsol": 39.6, "LDA": 42.1}, {"member": "3%", "r²SCAN+rVV10": 40.8, "r²SCAN": 38.2, "PBEsol": 49.7, "LDA": 53.5}], "agreement": {"margin": 0.15, "all methods": {"on_each_member's_sign": {"agree": 7, "disagree": 0}, "on_each_pair's_order": {"agree": 21, "disagree": 0}}, "r²SCAN against r²SCAN+rVV10": {"on_each_member's_sign": {"agree": 7, "disagree": 0}, "on_each_pair's_order": {"agree": 21, "disagree": 0}, "mean_difference": -1.59, "mean_absolute_difference_as_percent_of_the_mean_size": 7.1, "mean_absolute_difference_in_changes_between_members_as_percent_of_their_mean_size": 5.1}, "PBEsol against r²SCAN+rVV10": {"on_each_member's_sign": {"agree": 7, "disagree": 0}, "on_each_pair's_order": {"agree": 21, "disagree": 0}, "mean_difference": 3.77, "mean_absolute_difference_as_percent_of_the_mean_size": 16.9, "mean_absolute_difference_in_changes_between_members_as_percent_of_their_mean_size": 22.9}, "LDA against r²SCAN+rVV10": {"on_each_member's_sign": {"agree": 7, "disagree": 0}, "on_each_pair's_order": {"agree": 21, "disagree": 0}, "mean_difference": 6.06, "mean_absolute_difference_as_percent_of_the_mean_size": 27.2, "mean_absolute_difference_in_changes_between_members_as_percent_of_their_mean_size": 29.6}}}, {"quantity": "the wurtzite phase's C33, in GPa", "methods_and_checks": ["DFT, for one domain at 0 K, from structures that the learned potential PET-MAD proposed. Each functional has its own relaxations. Against measurements, the stiffness of stress-free cells in r²SCAN+rVV10 had errors of −16 to +14% (19 values) in AlN and its alloys."], "members": [{"member": "-3%", "r²SCAN+rVV10": 294.0, "r²SCAN": 296.0, "PBEsol": 271.0, "LDA": 277.0}, {"member": "-2%", "r²SCAN+rVV10": 265.0, "r²SCAN": 268.0, "PBEsol": 241.0, "LDA": 246.0}, {"member": "-1%", "r²SCAN+rVV10": 236.0, "r²SCAN": 240.0, "PBEsol": 213.0, "LDA": 215.0}, {"member": "0%", "r²SCAN+rVV10": 209.0, "r²SCAN": 213.0, "PBEsol": 185.0, "LDA": 187.0}, {"member": "1%", "r²SCAN+rVV10": 185.0, "r²SCAN": 188.0, "PBEsol": 160.0, "LDA": 161.0}, {"member": "2%", "r²SCAN+rVV10": 162.0, "r²SCAN": 166.0, "PBEsol": 136.0, "LDA": 137.0}, {"member": "3%", "r²SCAN+rVV10": 139.0, "r²SCAN": 144.0, "PBEsol": 109.0, "LDA": 105.0}], "agreement": {"margin": 1.5, "all methods": {"on_each_member's_sign": {"agree": 7, "disagree": 0}, "on_each_pair's_order": {"agree": 21, "disagree": 0}}, "r²SCAN against r²SCAN+rVV10": {"on_each_member's_sign": {"agree": 7, "disagree": 0}, "on_each_pair's_order": {"agree": 21, "disagree": 0}, "mean_difference": 3.57, "mean_absolute_difference_as_percent_of_the_mean_size": 1.7, "mean_absolute_difference_in_changes_between_members_as_percent_of_their_mean_size": 1.7}, "PBEsol against r²SCAN+rVV10": {"on_each_member's_sign": {"agree": 7, "disagree": 0}, "on_each_pair's_order": {"agree": 21, "disagree": 0}, "mean_difference": -25.0, "mean_absolute_difference_as_percent_of_the_mean_size": 11.7, "mean_absolute_difference_in_changes_between_members_as_percent_of_their_mean_size": 3.9}, "LDA against r²SCAN+rVV10": {"on_each_member's_sign": {"agree": 7, "disagree": 0}, "on_each_pair's_order": {"agree": 21, "disagree": 0}, "mean_difference": -23.1, "mean_absolute_difference_as_percent_of_the_mean_size": 10.9, "mean_absolute_difference_in_changes_between_members_as_percent_of_their_mean_size": 9.1}}}]}